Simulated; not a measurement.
{"formula": "SrPd4Ag", "space_group": "F-43m", "property": "plasma frequency and Fermi velocity", "method": {"name": "r²SCAN", "program": "The DFT code and BoltzTraP2 26.3.1", "known_error": "In our tests on 28 metals, its plasma frequencies missed the measured ones by 13% in the median and were mostly too high, most of all in the magnets Fe and FeSn, at 1.7 and 2.6 times the measured."}, "notes": ["BoltzTraP2 interpolated the bands from 165 irreducible k-points. The sums over the Fermi surface are at 300 K, without spin–orbit coupling. The plasma frequency is Drude's, unscreened. All electrons are taken to have one mean free path λ, which isn't calculated. Correlations that make electrons heavier are left out."], "structure": {"cell": {"a": 7.621}, "sites": [["Sr", "4a", 0, 0, 0], ["Pd", "16e", 0.6244, 0.6244, 0.6244], ["Ag", "4c", 0.25, 0.25, 0.25]], "relaxed_in": "r²SCAN", "starting_structure": "a calculated one from the Alexandria database"}, "values": {"plasma_frequency_eV": 4.15, "rms_fermi_velocity_1e5_m_per_s": 4.52, "resistivity_times_mean_free_path_1e-16_ohm_m2": 13.7}, "ground_state": {"method": "r²SCAN", "program": "dft", "energy_above_hull_meV_per_atom": 43, "magnetic_order": "none"}, "notes_on_the_results": {"notes": ["On their own k-mesh, these sums have 0.60 states per eV and atom at the Fermi level."]}, "run_times": {"this_property": ["r²SCAN single point with band energies, 5 runs (6 atoms, 432 k-points): from 9 s (bands at 35 k-points) to 36 s (bands at 320 k-points) on 4 vCPUs (AMD EPYC), summing to 1.9 min.", "BoltzTraP2, band interpolation and Boltzmann transport, 3 runs (6 atoms, 5 bands): from 6 s (35 irreducible k-points) to 7 s (165 irreducible k-points) on 4 vCPUs (Intel Xeon), summing to 20 s.", "Together these used 8.8 vCPU-minutes."]}}